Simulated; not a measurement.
{"formula": "La3OS2", "space_group": "P-3m1", "property": "plasma frequency and Fermi velocity", "method": {"name": "r²SCAN", "program": "The DFT code and BoltzTraP2 26.3.1", "known_error": "In our tests on 28 metals, its plasma frequencies missed the measured ones by 13% in the median and were mostly too high, most of all in the magnets Fe and FeSn, at 1.7 and 2.6 times the measured."}, "notes": ["BoltzTraP2 interpolated the bands from 204 irreducible k-points. The sums over the Fermi surface are at 300 K, without spin–orbit coupling. The plasma frequency is Drude's, unscreened. All electrons are taken to have one mean free path λ, which isn't calculated. Correlations that make electrons heavier are left out."], "structure": {"cell": {"a": 3.946, "c": 9.99}, "sites": [["La", "1a", 0, 0, 0], ["La", "2d", "1/3", "2/3", 0.3634], ["O", "1b", 0, 0, 0.5], ["S", "2d", "1/3", "2/3", 0.8179]], "relaxed_in": "r²SCAN", "starting_structure": "a calculated one from the Open Quantum Materials Database"}, "values": {"plasma_frequency_eV": 4.14, "rms_fermi_velocity_1e5_m_per_s": 5.56, "resistivity_times_mean_free_path_1e-16_ohm_m2": 17.2, "lowest_plasma_frequency_eV": 3.51, "highest_plasma_frequency_eV": 5.18, "resistivity_times_mean_free_path_along_best_axis_1e-16_ohm_m2": 12.1, "resistivity_times_mean_free_path_along_worst_axis_1e-16_ohm_m2": 21.9}, "ground_state": {"method": "r²SCAN", "program": "dft", "energy_above_hull_meV_per_atom": 81, "magnetic_order": "none"}, "notes_on_the_results": {"notes": ["The plasma frequency is 3.51 eV in the ab plane and 5.18 along c, with a root mean square of 4.14. On their own k-mesh, these sums have 0.48 states per eV and atom at the Fermi level.", "The resistivity times λ is 21.9 × 10⁻¹⁶ Ω m² in the ab plane and 12.1 along c, with a harmonic mean of 17.2."]}, "run_times": {"this_property": ["r²SCAN single point with band energies, 2 runs (6 atoms, 400 k-points): 11 s (bands at 69 k-points) and 13 s (bands at 204 k-points) on 4 vCPUs (Intel Xeon).", "r²SCAN single point with band energies (6 atoms, 400 k-points, bands at 320 k-points): 8 s on 16 vCPUs (Intel Xeon).", "BoltzTraP2, band interpolation and Boltzmann transport, 2 runs (6 atoms, 4 bands): 4 s (69 irreducible k-points) and 5 s (204 irreducible k-points) on 4 vCPUs (Intel Xeon).", "Together these used 4.3 vCPU-minutes."]}}